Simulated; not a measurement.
{"formula": "LaTa3O9", "space_group": "P2_1/m", "property": "lattice thermal conductivity", "of": {"temperature_K": 300}, "method": {"name": "harmonic phonons by finite displacements in r²SCAN", "program": "Our DFT code for the forces and phonopy 4.13 for the interpolation, with our own scripts for the force constants and sums", "known_error": "In our tests of r²SCAN, 11 of 136 crystals with a measured structure had an imaginary mode, and in 7 crystals whose lowest mode was at 20i to 73i cm⁻¹, VASP's lay within 9 cm⁻¹ of it."}, "notes": ["The values leave out spin–orbit coupling.", "The remaining notes are on the crystal's structure and ground state.", "In a wide-gap oxide of Ti, V, Nb, Ta, Mo or W, the gap in r²SCAN is typically 0 to 15% below the measured edge of absorption, by our tests."], "caution": "Some of these results are doubtful; see the notes after them.", "structure": {"cell": {"a": 5.489, "b": 7.6, "c": 8.212, "beta": 92.32}, "sites": [["La", "2e", 0.0332, 0.25, 0.4348], ["Ta", "2a", 0, 0, 0], ["Ta", "4f", 0.4751, 0.0068, 0.6999], ["O", "2e", 0.0785, 0.25, 0.9875], ["O", "2e", 0.3637, 0.25, 0.6641], ["O", "2e", 0.449, 0.25, 0.3121], ["O", "4f", 0.1595, 0.5504, 0.7888], ["O", "4f", 0.27, 0.535, 0.4682], ["O", "4f", 0.3126, 0.5449, 0.1237]], "relaxed_in": "r²SCAN", "starting_structure": "a calculated one from the Alexandria database"}, "values": {"conductivity_W_per_m_K": null}, "ground_state": {"method": "r²SCAN", "program": "our DFT code", "energy_above_hull_meV_per_atom": 0, "magnetic_order": "none"}, "notes_on_the_results": {"notes": ["No conductivity was calculated, since the Boltzmann equation needs every phonon to be real.", "There are imaginary modes at 4 of the 8 wavevectors that were calculated. The lowest calculated mode is 63i cm⁻¹ at Γ. It has 88% of its kinetic energy on Ta, and moves the atoms mostly along b. Ta moves furthest. So the crystal would distort at 0 K, unless zero-point motion prevents it. Heat can make such a structure stable, which harmonic phonons can't show."]}, "run_times": {"this_property": ["Our DFT code, r²SCAN single point, 47 runs (26 atoms, 32 k-points): 25 to 40 s each on 4 vCPUs (AMD EPYC), summing to 28 min.", "Our DFT code, r²SCAN single point, 149 runs (52 atoms, 16 k-points): 15 to 49 s each on 16 vCPUs, summing to 62 min.", "Our DFT code, r²SCAN DFPT permittivity and Born charges with their ground state (26 atoms, 24 k-points, further k-points of its own for the field's response): 41 s on 16 vCPUs (AMD EPYC).", "phonopy, phonon spectrum and thermal properties from given force constants (26 atoms): 20 s on 4 vCPUs (Intel Xeon).", "phonopy, phonon density of states from given force constants (26 atoms): 6 s on 4 vCPUs (Intel Xeon).", "Together these used 19 vCPU-hours."]}}